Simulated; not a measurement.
{"formula": "CdCoF6", "space_group": "R-3", "property": "orbital make-up of the electronic states", "method": {"name": "r²SCAN+U (U = 2.3 eV on Co), with Löwdin's projections of the states", "program": "our DFT code", "known_error": "In our tests on eleven compounds of Cr to Ni, VASP's U, which acts on other orbitals than our DFT code's, gave the d states 1 to 9 points more of the valence edge, in one made the lowest empty state another band's, and moved the d states' centre up by up to 0.4 eV and the anion's p down by up to 0.6 in the five where those were compared, while another choice of orbitals often changes a share by 10 to 60% of itself."}, "notes": ["Our DFT code projects the states on free atoms' orbitals, made orthogonal by Löwdin's method, and our own script averages over energy, so counts and shares are approximate.", "A shell's centre is the mean energy of the middle 80% of its filled states, over all its element's atoms, and its marks are the means around their 10% and 90% points. Its count includes its share of the bonds, so a formally empty shell has one too.", "What a shell has below the lowest energy that is counted, as in the 2s bands of N, O and F, is left out, so its count can be short.", "In our tests against measurement (in arXiv:1505.05245 and arXiv:2007.11150), r²SCAN put the d states of Zn and Cd 1.6 to 3.2 eV too high.", "Energies are from the valence-band top, and states are counted down to −12 eV, or −17 for Cd 4d. A shell may have gaps between its marks, so its centre is a mean and needn't be a level. Weight in a distant band can pull a mark far out, and the centre too.", "The U lowers the filled states of the shell that it acts on and raises the empty ones, so these figures depend on its size.", "The shares of the highest filled and the lowest empty state are means over any states that are degenerate with them. Those within 0.3 eV can differ, since a flatter band nearby can outweigh that state.", "The rest of the states lies in shells that aren't named, such as most elements' outer s, or in no orbital, as between the atoms. Most metals' empty p shells aren't projected on, so their neighbours' counts and shares take in part of that weight.", "The remaining notes are on the crystal's structure and ground state.", "In our tests on five chlorides and bromides, the gap in r²SCAN with a U was up to 1.5 eV too narrow. We have tested no fluoride, whose gap may be several eV too narrow.", "r²SCAN+U can choose the wrong magnetic order, or give one to a crystal that really has none."], "caution": "The crystal's structure or ground state is in some doubt; see the notes after the results.", "structure": {"cell": {"a": 5.021, "c": 13.726}, "sites": [["Cd", "3a", 0, 0, 0], ["Co", "3b", 0, 0, 0.5], ["F", "18f", 0.0145, 0.2982, 0.4253]], "relaxed_in": "r²SCAN+U (U = 2.3 eV on Co)", "starting_structure": "a calculated one, made by putting other elements into a structure from the Materials Project or the Crystallography Open Database and relaxing it with the learned potential PET-OMat"}, "values": {"filled_shells": {"Cd 4d": {"electrons_per_atom": 9.9, "centre_eV": -4.82, "lower_mark_eV": -5.8, "upper_mark_eV": -2.4}, "Co 3d": {"electrons_per_atom": 6.7, "centre_eV": -3.46, "lower_mark_eV": -5.5, "upper_mark_eV": -0.3}, "F 2p": {"electrons_per_atom": 5.6, "centre_eV": -2.14, "lower_mark_eV": -4.9, "upper_mark_eV": -0.6}}, "shares_within_0.3_eV_of_the_valence_band_top_percent": {"F 2p": 58, "Co 3d": 37, "Cd 4d": 4, "the rest": 1}, "shares_within_0.3_eV_of_the_conduction_band_bottom_percent": {"Co 3d": 80, "F 2p": 19, "the rest": 1}, "shares_of_the_highest_filled_state_percent": {"F 2p": 57, "Co 3d": 40, "Cd 4d": 3, "the rest": 1}, "shares_of_the_lowest_empty_state_percent": {"Co 3d": 82, "F 2p": 17, "the rest": 1}}, "ground_state": {"method": "r²SCAN+U", "program": "our DFT code", "energy_above_hull_meV_per_atom": 0, "magnetic_order": "antiferromagnetic", "kind_of_order_is_decided_in_this_method": false}, "notes_on_the_results": {"notes": ["The remaining notes are on the crystal's structure and ground state.", "The magnetic order is undecided, since the lowest states are too close to rank with confidence.", "The gap depends on the order: in r²SCAN+U and on the same k-points, another state, with a net moment of 1.0 μB per formula unit, has a gap that is 0.08 eV narrower.", "The electrons with a U may settle in several states, and this is the lowest that a search found in this cell."]}, "run_times": {"this_property": ["Our DFT code, r²SCAN+U single point with density of states (16 atoms, 6×6×6 k-mesh, 13×13×13 k-mesh for the density of states, spin-polarised): 31 s on 16 vCPUs (AMD EPYC)."]}}